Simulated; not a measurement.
{"formula": "BaBiBS4", "space_group": "C2/m", "property": "elastic stiffness", "method": {"name": "r²SCAN, from the stresses under small strains with the atoms relaxed, at 0 K", "program": "dft", "known_error": "In our tests of r²SCAN on semiconductors and insulators without moments, the bulk modulus was typically 6% from the measured one (167 crystals), and the shear modulus 4%, mostly too high (57)."}, "notes": ["The values leave out spin–orbit coupling.", "The remaining notes are on the crystal's structure and ground state.", "Without spin–orbit coupling, the gap in r²SCAN of a compound of Pb, Bi or Po can be far wider than the real one, as it is in PbTe and Bi₂Te₃.", "With spin–orbit coupling a gap in r²SCAN is usually too narrow, so it needn't be nearer the real one than the gap without."], "caution": "Some of these results are doubtful; see the notes after them.", "values": {"bulk_modulus_GPa": null, "shear_modulus_GPa": null, "young_modulus_GPa": null, "poisson_ratio": null, "elastically_stable": null, "elastic_constants_GPa": null, "density_g_per_cm3": 4.5}, "structure": {"cell": {"a": 15.173, "b": 6.269, "c": 7.676, "beta": 101.29}, "sites": [["Ba", "4i", 0.1805, 0, 0.1905], ["Bi", "4i", 0.4515, 0, 0.2419], ["B", "4i", 0.1041, 0, 0.656], ["S", "4i", 0.0348, 0, 0.82], ["S", "4i", 0.3397, 0, 0.9546], ["S", "8j", 0.1395, 0.2477, 0.5708]], "relaxed_in": "r²SCAN", "starting_structure": "a measured one from the Crystallography Open Database"}, "ground_state": {"method": "r²SCAN", "program": "dft", "energy_above_hull_meV_per_atom": 0, "magnetic_order": "none"}, "notes_on_the_results": {"notes": ["A strain of about 1% moves atoms by up to 0.17 Å, too far for the stresses to be taken as linear in it, so there are no reliable elastic constants. The crystal is very soft along that motion, or unstable. Atoms of the site Bi move furthest, one of them roughly along b, under the strain ε₂ = +1%, ε₄ = −1.5% (x along a and y in the plane of a and b).", "A linear fit to the stresses all the same gives, in GPa, C₁₁ = 34.2, C₁₂ = 7.1, C₁₃ = 15.9, C₂₂ = 102, C₂₃ = 11.5, C₃₃ = 43.0, C₄₄ = 9.1, C₅₅ = 18.7, C₆₆ = 4.7, C₁₅ = −1.5, C₂₅ = 0.6, C₃₅ = 0.5, C₄₆ = 4.2 (atoms relaxed under strains of about 1%, x along a and y in the plane of a and b). Hill's mean of those gives a bulk modulus of 25.8 GPa and a shear modulus of 11.5 GPa. These numbers may be far off, and don't count as results."]}, "run_times": {"this_property": ["r²SCAN relaxation in a fixed cell for the elastic constants, 8 runs (14 atoms, 60 k-points): from 13 s (7 steps) to 29 s (8 steps) on 16 vCPUs (AMD EPYC), summing to 2.6 min."]}}